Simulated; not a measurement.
{"formula": "AgVF5", "space_group": "C2/c", "property": "electric field gradients and quadrupole couplings", "method": {"name": "r²SCAN+U (U = 1 eV on V)", "program": "dft", "known_error": "In our tests on 74 crystals, none a known magnet or with a U, 83 quadrupole couplings lay typically 10% from the measured ones, but small ones can be far off, and in four salts with nearly degenerate d orbitals Fe's Mössbauer splittings were mostly 1.6 to 3 times too large."}, "notes": ["The gradients are for atoms at rest. Vzz is the tensor's principal value of largest size. A coupling is the size of eQVzz/h, for the isotope's tabulated quadrupole moment Q (Stone, IAEA, INDC(NDS)-0833, 2021). A site's number counts its element's sites in the structure's order.", "The gradients are those of the magnetic state, whose order, uneven filling of the orbitals or slight distortion can give a site a gradient or an asymmetry that the structure's symmetry forbids. Where it makes a site's atoms differ, the largest is given. An NQR line leaves out the hyperfine field of that order, which would split it.", "The remaining notes are on the crystal's structure and ground state.", "In our tests on five chlorides and bromides, the gap in r²SCAN with a U was up to 1.5 eV too narrow. We have tested no fluoride, whose gap may be several eV too narrow.", "r²SCAN+U can choose the wrong magnetic order, or give one to a crystal that really has none.", "A U can give moments to a compound with one d electron that really has none, as it does the metal SrVO₃, and VO₂, whose ions really pair."], "caution": "The crystal's structure or ground state is in some doubt; see the notes after the results.", "structure": {"cell": {"a": 8.879, "b": 6.523, "c": 7.658, "beta": 112.26}, "sites": [["Ag", "4e", 0, 0.5201, 0.25], ["V", "4a", 0, 0, 0], ["F", "4e", 0, 0.9609, 0.25], ["F", "8f", 0.0529, 0.2764, 0.5018], ["F", "8f", 0.2089, 0.0678, 0.0999]], "relaxed_in": "r²SCAN+U (U = 1 eV on V)", "starting_structure": "a calculated one from the Open Quantum Materials Database"}, "values": {"sites": {"Ag": {"Vzz_1e21_V_per_m2": -2.48, "asymmetry": 0.01}, "V": {"Vzz_1e21_V_per_m2": -6.92, "asymmetry": 0.04, "Vzz_axis": "towards a neighbouring F", "isotope": "51V", "quadrupole_coupling_size_MHz": 8.7, "highest_NQR_line_MHz": 1.86}, "F1": {"Vzz_1e21_V_per_m2": 12.9, "asymmetry": 0.04}, "F2": {"Vzz_1e21_V_per_m2": 7.6, "asymmetry": 0.17}, "F3": {"Vzz_1e21_V_per_m2": 6.48, "asymmetry": 0.37}}}, "ground_state": {"method": "r²SCAN+U", "program": "dft", "energy_above_hull_meV_per_atom": 0, "magnetic_order": "antiferromagnetic", "kind_of_order_is_decided_in_this_method": false}, "notes_on_the_results": {"notes": ["Among the atoms of V, Vzz lies along 2 different directions.", "By Löwdin's projections, V's d orbitals hold 2.93 electrons, and dxy + dx²−y² − (dxz + dyz)/2 − dz² is −0.40, with z along the axis of Vzz. These counts move charge from anions to cations, so they compare only between sites with like neighbours, and to about 0.03 electron. A positive imbalance makes Vzz more positive, but uneven p orbitals, which aren't counted, often outweigh it.", "The remaining notes are on the crystal's structure and ground state.", "The magnetic order is undecided, since the lowest states are too close to rank with confidence.", "The gap depends on the order: in r²SCAN+U and on the same k-points, another state, with a net moment of 1.0 μB per formula unit, has a gap that is 0.19 eV narrower.", "The electrons with a U may settle in several states, and this is the lowest that a search found in this cell."]}, "run_times": {"this_property": ["r²SCAN+U single point with electric field gradients (14 atoms, 196 k-points, spin-polarised): 40 s on 16 vCPUs (AMD EPYC).", "r²SCAN+U single point (14 atoms, 196 k-points, spin-polarised): 41 s on 16 vCPUs (AMD EPYC).", "Together these used 22 vCPU-minutes."]}}